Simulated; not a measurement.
{"title": "A matched pair for the selective deposition of Ru: Ru(tmm)(CO)₃, with PhCOOH as the inhibitor, on TiN(100) and on Si₃N₄", "precursor": "Ru(tmm)(CO)₃ [tricarbonyl(trimethylenemethane)ruthenium]", "inhibitor": "PhCOOH [benzoic acid]", "series": ["Selective deposition: Ru(tmm)(CO)₃ [tricarbonyl(trimethylenemethane)ruthenium], after each inhibitor, on two surfaces. The first is bare TiN(100), and the second is amorphous Si₃N₄ with 4.3 NH₂ and 4.3 NH per nm²"], "method": "Plane-wave PAW DFT, on periodic slabs. Learned potentials quenched any glass and proposed the poses and paths, and r²SCAN+rVV10 refined the lowest, so it gives the structures, bond lengths and charges. The other functionals' energies are single points on those structures, with hybrids only where the slab has a gap. A lower pose or path may exist, and only a few sorts of first reaction were searched. On a layer those were up to three sorts at what is left of the surface, and one attack on the inhibitor.", "known_errors": "Such calculations failed our test of whether they predict a measured selectivity. A kinetic rule, which we fixed beforehand, turned their energies into a call of growth on one surface, on the other, or with no selectivity. It was right for 22 of 50 published cases (44%), where always saying “no selectivity” is right for 25. Of the 25 selective cases it got 6 and had 3 backwards, and it called 9 of the other 25 selective. Where all the functionals agreed it was right for 19 of 38. On 24 further cases it got 11, as does that same guess. This tests the slabs, the energies and that rule together, and says nothing of any one energy's accuracy. The simpler comparisons of rates that are given here weren't tested themselves, and neither they nor the methods' agreement should be read as a forecast of whether or where a film grows. Each surface is one small, ideal patch, which is taken to stay as it is. A rate is that of the most reactive site that was found, however scarce, so a face with few such sites can seem as reactive as one with many. Steps, grain boundaries, dirt, later reactions, the precursor's decomposition in the gas and the growth of nuclei are left out, so a ratio of first steps' rates isn't a film's selectivity. This method's transition states missed our check against measurements: r²SCAN+rVV10 put 18 of 19, mostly of small molecules on silicon and metals, lower against the gas than experiments do, and was off by 0.38 eV on average (76% of their mean size, or 3.7 decades in a rate at 250 °C), and rev-vdW-DF2 by 0.30 eV (59%). A second check judged r²SCAN+rVV10's mean errors by pass marks that we fixed beforehand. Its measurements are mostly of small molecules, and its desorptions mostly of weakly bound ones, near 200 K. The 55 free-energy barriers to desorption from metals were 22% off, mostly too high, which passes, but is no better than guessing one value for all (rev-vdW-DF2 was 30% off, mostly too low, and misses). Without Au and Ag r²SCAN+rVV10's error is 32%, which would miss. The 31 on bare oxides and graphite were 18% off, which passes (rev-vdW-DF2 was 29% off, and misses). The 20 prefactors of desorption were 1.5 decades off, mostly too high, which only just passes, but is no better than guessing one value for all. The 16 free-energy barriers to a first reaction on metals were 26% off, mostly too low, which misses (rev-vdW-DF2 was 26% off, mostly too low, and misses). The 14 free-energy barriers to a layer's decomposition on metals were 51% off, mostly too high, which misses, and is no better than guessing one value for all (rev-vdW-DF2 was 50% off, and misses). The worst was four times too high, in a perfect layer that left its fragments no free site, and 3 more layers gave no value. The 10 chances that a precursor reacts at a collision were 4.2 decades off, too high in 8, which misses, and is no better than guessing one value for all (rev-vdW-DF2 was 4.0 decades off, too high in 8, and misses). About half of those references are our estimates from the dose that saturates a face, whereas the calculation is for its best site. The 12 chances that H₂ or CH₄ reacts at a collision with a metal were 1.6 decades off, too high in 12, which passes (rev-vdW-DF2 was 1.0 decades off, too high in 10, and passes). The 43 full layers' densities were 27% off, which misses. On metals the outcome was right for 42 of 43 molecules that react on heating, and 18 of 27 that leave whole, which misses. Another 5 of its slowest cases hadn't ended. No rate was checked for a precursor of Mo, Ru or Hf, on a native oxide, or for any precursor on a layer. The Si₃N₄ slab isn't in its lowest form. The values here count from the slab as it was prepared, unless they say otherwise.", "definitions": "Energies are electronic ones, in eV, with no zero-point term. A binding energy, a top and a reaction energy count from the surface and the molecule apart, and are negative where they lie lower. A reaction's top is its highest saddle, or what stands in for one, and its products may lie higher still. Its barrier is that top above the whole molecule's bound state, as it's given. No barrier was searched between that state and the gas or a path's start, so the desorption barrier is taken as the binding's size. A reaction's values are those of the site where its path was followed, and its product may lie lower at another. A table of the fastest reaction's rates takes each method's own fastest at each temperature. But on a layer each reaction's way in from the gas was followed too, and gives the top where it's the harder step. A layer's loss counts from the intact layer, with any co-reactant apart. It's that of one of the better-held molecules, so a weaker one may go sooner, and the last ones later. A method that has no value for it is given r²SCAN+rVV10's in the fates. Those and the uptakes are a freshly dosed layer's, before any co-reactant. A star marks what is bound to the surface, and ·H a molecule or ligand that has taken up a hydrogen.", "rates": {"about": "Rates are by transition-state theory, from each named method's energies on r²SCAN+rVV10's structures, with a value for each temperature. The spread is the range of the methods' logarithms. rev-vdW-DF2 and optB88-vdW are close kin, so their agreement shows little. Gases are ideal, with their translation, rigid rotation, symmetry number and spin. Calculated vibrations are r²SCAN+rVV10's harmonic ones, of the whole molecule and of the surface's light atoms that it engages. A small imaginary one counts as real, and any under 50 cm⁻¹ is raised to that. Estimated vibrations come from a rule of ours, which turns a gas's rigid motions into soft vibrations and is fitted to calculated ones, so their prefactors are only typical ones. On 919 calculated states, most of them outside that fit, it misses the free energy's thermal part by 12% on average (about 13-fold in a rate at 280 °C), and by far more with bulky ligands, so it's shifted to match a like calculated state where there is one. For a bulky precursor that is bonded or reacting on an insulator's layer, that shift instead comes from fits of ours to how tightly its structure is held, made on about 4,000 calculated states. With each face left out in turn, they miss those states' thermal part by 5% on average (about threefold in a rate at 250 °C). They're less sure in the most crowded states, and at a top that is no saddle. On a conductor's layer the same fits are used, and are less sure, since they were made on insulators. They're corrected there by half of their mean miss on the clean face, for that precursor or else for others. Every site is taken to cover 0.2 nm², to match the calculated one, to ignore its neighbours and to trap each molecule that strikes it while it's empty. Desorption follows from that by detailed balance. “At once” marks a constant over kT/h, about 10¹³ s⁻¹, where this theory fails and no spread is given. A reaction's rate is how fast an unreacted site is converted for good, if that were its only reaction. A product can fall back until its by-product leaves, or until a further step uses it up, which is assumed to take a second. Only the time that a site spends unreacted is counted, so a rate can exceed that step's. A reaction with no barrier, whose product lies below the bound molecule, is taken straight from the gas, with no wait as that molecule, so its rate is an upper limit. A layer's group that leaves as a molecule counts as lost only once it's in the gas. An H atom that splits off an arriving molecule on a metal is assumed not to return. The rate includes the wait for a molecule, so it can't exceed the collisions, and methods that all reach that limit may still differ on the barrier. Tunnelling, other conformers and a weakly bound molecule's free gliding are left out, so the spread isn't the whole error. These are single steps on an ideal face, and not rates of growth.", "celsius": [150, 250, 350], "pressures_Pa": {"precursor": 10, "inhibitor": 100}}, "surfaces": {"TiN(100)": {"is": "bare TiN(100)", "work_function_eV": {"r²SCAN+rVV10": 2.79}}, "Si₃N₄": {"is": "amorphous Si₃N₄ with 4.3 NH₂ and 4.3 NH per nm²", "note": "This is one patch of 1.2 nm² of one glass, whose sites differ from each other and from other patches'. Its top has tetrahedra that share an edge, which may be unusually reactive.", "slab's_band_edges_from_the_vacuum_eV": {"r²SCAN+rVV10": {"highest_filled": -4.53, "lowest_empty": -0.76}, "HSE06-D3(BJ)": {"highest_filled": -5.15, "lowest_empty": -0.75}}}}, "precursor_on_the_clean_surfaces": {"TiN(100)": {"cell": "1.16 nm², 104 atoms before the gas, 3×3 k-points and 540 eV", "whole_molecule": {"held_by": "2 bonds between its C and the face's Ti and 3 bonds between its O and the face's Ti", "shortest_distances_Å": {"its C to the face's Ti": 2.13, "its O to the face's Ti": 2.13}, "its_most_stretched_bond": "C–O, by 8%", "bader_charge_of_the_bound_molecule_e": -1.15, "binding_energy_eV": {"r²SCAN+rVV10": -1.53, "rev-vdW-DF2": -1.04, "optB88-vdW": -1.26, "spread": "0.49 eV (32%)"}, "vibrations": "calculated", "desorption": {"log10_prefactor_per_second_at_250_C": 19.3, "log10_rate_constant_per_second": {"r²SCAN+rVV10": [1.7, 5.1, 7.4], "rev-vdW-DF2": [7.6, 9.9, 11.4], "optB88-vdW": [5.0, 7.8, 9.6], "spread": [5.9, 4.8, 4.0]}}}, "fastest_reaction_by_r²SCAN+rVV10_at_250_C": {"equation": "Ru(tmm)(CO)₃ → Ru(tmm)(CO)₂* + CO*", "doubts": ["Some of these results are doubtful; see the notes after them."], "sort": "scission of its Ru–CO bond", "lengths_at_its_top_Å": {"Ru–C, parting": 2.74}, "bader_charge_of_the_gas's_atoms_at_its_end_e": -1.15, "reaction_energy_eV": {"r²SCAN+rVV10": -1.75, "rev-vdW-DF2": -1.32, "optB88-vdW": -1.57, "spread": "0.43 eV (25%)"}, "vibrations": "calculated", "log10_prefactor_per_second_at_250_C": 13.1, "notes_on_the_results": {"doubts": ["By r²SCAN+rVV10 at 250 °C its product mostly falls back, so its rate rests on the assumed further step, and would be higher if that is quicker, as when its parts move apart on the metal or one of them desorbs.", "Its reaction energy is that of a lower form of the product, to which no way was calculated."]}}, "other_reactions": [{"equation": "Ru(tmm)(CO)₃ → RuC₇H₆O₃*, with new covalent bonds", "r²SCAN+rVV10": {"reaction_energy_eV": -1.32}, "notes_on_the_results": {"doubts": ["At 250 °C its product mostly falls back."]}}, {"equation": "Ru(tmm)(CO)₃ → C₇H₅O₃Ru* + H*, by C–H scission, with the H going to the face's N", "r²SCAN+rVV10": {"reaction_energy_eV": 0.11}, "notes_on_the_results": {"doubts": ["At 250 °C its product mostly falls back."]}}]}, "Si₃N₄": {"cell": "1.16 nm², 105 atoms before the gas, 1×1 k-points and 540 eV", "whole_molecule": {"held_by": "no bond or hydrogen bond, going by distances", "shortest_distances_Å": {"its H to the face's N": 2.42}, "bader_charge_of_the_bound_molecule_e": -0.03, "binding_energy_eV": {"r²SCAN+rVV10": -0.68, "rev-vdW-DF2": -0.58, "optB88-vdW": -0.78, "HSE06-D3(BJ)": -0.76, "ωB97M-V": -0.72, "spread": "0.20 eV (29%)"}, "vibrations": "calculated", "desorption": {"log10_prefactor_per_second_at_250_C": 17.0, "log10_rate_constant_per_second": {"r²SCAN+rVV10": [10.3, 11.6, 12.4], "rev-vdW-DF2": [11.5, 12.6, "at once"], "optB88-vdW": [9.1, 10.6, 11.7], "HSE06-D3(BJ)": [9.3, 10.8, 11.8], "ωB97M-V": [9.8, 11.2, 12.1], "spread": [2.4, 2.0, null]}}}, "fastest_reaction_by_r²SCAN+rVV10_at_250_C": {"equation": "Ru(tmm)(CO)₃ → Ru(tmm)(CO)₂* + CO", "sort": "loss of its CO to the gas", "lengths_at_its_top_Å": {"Ru–C, parting": 2.59, "Ru–N, forming": 2.79}, "reaction_energy_with_the_by_product_in_the_gas_eV": {"r²SCAN+rVV10": 0.4, "rev-vdW-DF2": 0.5, "optB88-vdW": 0.27, "HSE06-D3(BJ)": 0.17, "ωB97M-V": 0.06, "spread": "0.44 eV (110%)"}, "desorption_barrier_of_the_by_product_eV": {"r²SCAN+rVV10": 0.23, "rev-vdW-DF2": 0.2, "optB88-vdW": 0.27, "HSE06-D3(BJ)": 0.23, "ωB97M-V": 0.22, "spread": "0.07 eV (30%)"}, "vibrations": "calculated", "log10_prefactor_per_second_at_250_C": 13.0}, "other_reactions": [{"equation": "N–H* + Ru(tmm)(CO)₃ → N–Ru(CO)₃(tmm·H)*", "doubts": ["Some of these results are doubtful; see the notes after them."], "r²SCAN+rVV10": {"reaction_energy_eV": -0.41}, "notes_on_the_results": {"doubts": ["At 250 °C its product mostly falls back.", "Its saddle is very loose, or another motion's.", "Its reaction energy is that of a lower form of the product, to which no way was calculated."]}}, {"equation": "Ru(tmm)(CO)₃ → RuC₇H₆O₃(NH₂)*, with what it took from the face in brackets", "r²SCAN+rVV10": {"reaction_energy_eV": -0.61}}]}}, "inhibitor_on_the_clean_surfaces": {"TiN(100)": {"cell": "1.16 nm², 104 atoms before the gas, 3×3 k-points and 540 eV", "whole_molecule": {"held_by": "2 bonds between its O and the face's Ti", "shortest_distances_Å": {"its O to the face's Ti": 2.11}, "its_most_stretched_bond": "O–C, by 5%", "bader_charge_of_the_bound_molecule_e": -0.74, "binding_energy_eV": {"r²SCAN+rVV10": -1.88, "rev-vdW-DF2": -1.44, "optB88-vdW": -1.65, "spread": "0.44 eV (23%)"}, "vibrations": "calculated", "desorption": {"log10_prefactor_per_second_at_250_C": 18.6, "log10_rate_constant_per_second": {"r²SCAN+rVV10": [-3.4, 0.8, 3.7], "rev-vdW-DF2": [1.9, 5.1, 7.3], "optB88-vdW": [-0.6, 3.1, 5.5], "spread": [5.3, 4.3, 3.6]}}}, "fastest_reaction_by_r²SCAN+rVV10_at_250_C": {"equation": "PhCOOH → C₇H₅O₂* + H*, by O–H scission, with the H going to the face's N", "doubts": ["Some of these results are doubtful; see the notes after them."], "sort": "scission of its O–H bond at the face's N", "lengths_at_its_top_Å": {"O–H, parting": 1.17, "H–N, forming": 1.39}, "bader_charge_of_the_gas's_atoms_at_its_end_e": -0.5, "vibrations": "calculated", "log10_prefactor_per_second_at_250_C": 12.9, "notes_on_the_results": {"doubts": ["By r²SCAN+rVV10 at 250 °C its H could return within a second, so its rate holds only if that H is carried off."]}}}, "Si₃N₄": {"cell": "1.16 nm², 105 atoms before the gas, 1×1 k-points and 540 eV", "whole_molecule": {"held_by": "1 hydrogen bond between its H and the face's N and 2 hydrogen bonds between its O and the face's H", "shortest_distances_Å": {"its H to the face's N": 1.52, "its O to the face's H": 1.91}, "its_most_stretched_bond": "O–H, by 11%", "bader_charge_of_the_bound_molecule_e": -0.1, "binding_energy_eV": {"r²SCAN+rVV10": -1.18, "rev-vdW-DF2": -1.09, "optB88-vdW": -1.27, "HSE06-D3(BJ)": -1.24, "ωB97M-V": -1.13, "spread": "0.18 eV (15%)"}, "vibrations": "calculated", "desorption": {"log10_prefactor_per_second_at_250_C": 18.3, "log10_rate_constant_per_second": {"r²SCAN+rVV10": [4.8, 7.4, 9.1], "rev-vdW-DF2": [5.8, 8.2, 9.8], "optB88-vdW": [3.7, 6.5, 8.4], "HSE06-D3(BJ)": [4.1, 6.8, 8.7], "ωB97M-V": [5.3, 7.8, 9.5], "spread": [2.1, 1.7, 1.4]}}}, "fastest_reaction_by_r²SCAN+rVV10_at_250_C": {"equation": "NH₂* + PhCOOH → C₇H₅O₂* + NH₃", "sort": "condensation of its O–H with the face's N–H group", "lengths_at_its_top_Å": {"O–H, parting": 2.55, "H–N, forming": 1.01, "Si–O, forming": 1.71}, "desorption_barrier_of_the_by_product_eV": {"r²SCAN+rVV10": 0.59, "rev-vdW-DF2": 0.54, "optB88-vdW": 0.57, "HSE06-D3(BJ)": 0.58, "ωB97M-V": 0.54, "spread": "0.05 eV (8%)"}, "vibrations": "calculated", "log10_prefactor_per_second_at_250_C": 12.8}, "other_reactions": [{"equation": "PhCOOH → C₇H₅O₂* + H*", "notes_on_the_results": {"doubts": ["No barrier was found.", "At 250 °C its product mostly falls back."]}}, {"equation": "PhCOOH → C₇H₅O₂* + H*, by O–H scission, opening one of the face's Si–N bonds", "doubts": ["Some of these results are doubtful; see the notes after them."], "notes_on_the_results": {"doubts": ["At 250 °C its product mostly falls back.", "One of its bonds parts where no saddle was located, so its saddle is that of another stage."]}}]}}, "inhibitor_layers": {"TiN(100)": {"form": "a layer of C₇H₅O₂ from PhCOOH, held by O–Ti bonds (PhCOOH → C₇H₅O₂* + ½ H₂)", "doubts": ["Some of these results are doubtful; see the notes after them."], "molecules_in_the_cell": 10, "molecules_per_nm2": 5.6, "height_Å": 7.9, "bonds_to_the_face": {"O–Ti": {"for_each_molecule": 2.0, "mean_Å": 2.05}}, "share_of_the_face_hidden_from_above": 0.98, "widest_opening_from_above_Å": 0.6, "widest_opening_with_one_missing_Å": 0.8, "energy_of_adding_the_first_eV": {"r²SCAN+rVV10": -2.67, "rev-vdW-DF2": -2.25, "optB88-vdW": -2.5, "spread": "0.42 eV (16%)"}, "loss_by_heat": {"equation": "C₇H₅O₂* → C₇H₅O* + O*", "doubts": ["An acid's layer on a metal may also decompose by C–H scission, which wasn't searched, and so may go far sooner than this.", "Some of these results are doubtful; see the notes after them."], "reaction_energy_eV": {"r²SCAN+rVV10": 2.36, "rev-vdW-DF2": 2.45, "optB88-vdW": 2.3, "spread": "0.15 eV (6%)"}, "vibrations": "calculated and estimated", "log10_rate_of_crossing_its_top_per_molecule_per_second": {"r²SCAN+rVV10": [-18.7, -12.6, -8.4], "rev-vdW-DF2": [-19.1, -13.0, -8.8], "optB88-vdW": [-17.8, -11.9, -7.9], "spread": [1.3, 1.1, 0.9]}, "notes_on_the_results": {"doubts": ["By r²SCAN+rVV10 at 250 °C its product mostly falls back, so its rate of crossing is an upper limit on its decomposing by this path.", "In C₇H₅O₂* → C₇H₅O* + O* nothing was followed to the gas. Its products lie where the path ended, which may be far above their lowest places. So the molecule may decompose nearly as fast as it crosses that top."]}}, "notes_on_the_results": {"doubts": ["The program warned of the cell with 2 molecules (density in vacuum).", "The program warned of the cell with 3 molecules (density in vacuum).", "The program warned of the cell with 4 molecules (density in vacuum).", "The program warned of the cell with 6 molecules (density in vacuum).", "The program warned of the cell with 7 molecules (density in vacuum).", "The program warned of the cell with 8 molecules (density in vacuum).", "The program warned of the cell with 9 molecules (density in vacuum).", "The program warned of the cell with 10 molecules (density in vacuum).", "The program warned of the cell with 11 molecules (density in vacuum).", "The program warned of the layer with a hole (density in vacuum)."]}}, "Si₃N₄": {"form": "a layer of C₇H₅O₂ from PhCOOH, held by O–Si bonds, in place of some of the face's NH₂ (PhCOOH + NH₂* → C₇H₅O₂* + NH₃)", "molecules_in_the_cell": 5, "molecules_per_nm2": 4.3, "height_Å": 5.5, "bonds_to_the_face": {"O–Si": {"for_each_molecule": 1.0, "mean_Å": 1.67}}, "hydrogen_bonds": {"the face's N–H to its O": {"for_each_molecule": 0.4, "mean_Å": 2.0}}, "share_of_the_face_hidden_from_above": 0.97, "widest_opening_from_above_Å": 0.7, "widest_opening_with_one_missing_Å": 2.5, "face's_protons_left_in_the_cell": {"N–H": 5}, "energy_of_adding_the_first_eV": {"r²SCAN+rVV10": -0.93, "rev-vdW-DF2": -0.85, "optB88-vdW": -1.02, "HSE06-D3(BJ)": -0.96, "ωB97M-V": -1.01, "spread": "0.17 eV (18%)"}, "loss_by_heat": {"equation": "C₇H₅O₂* + H* → PhCOOH", "doubts": ["Some of these results are doubtful; see the notes after them."], "note": "In r²SCAN+rVV10 its top is crossed far faster than this, and the rate is set by the escape of what leaves.", "reaction_energy_with_the_by_product_adsorbed_eV": {"r²SCAN+rVV10": 2.47, "rev-vdW-DF2": 2.2, "optB88-vdW": 2.27, "HSE06-D3(BJ)": 2.46, "ωB97M-V": 2.61, "spread": "0.41 eV (17%)"}, "reaction_energy_with_the_by_product_in_the_gas_eV": {"r²SCAN+rVV10": 3.58, "rev-vdW-DF2": 3.15, "optB88-vdW": 3.58, "HSE06-D3(BJ)": 3.49, "ωB97M-V": 3.85, "spread": "0.70 eV (20%)"}, "vibrations": "calculated", "log10_rate_per_molecule_per_second": {"r²SCAN+rVV10": [-22.4, -14.4, -9.1], "rev-vdW-DF2": [-17.3, -10.3, -5.6], "optB88-vdW": [-22.5, -14.5, -9.1], "HSE06-D3(BJ)": [-21.4, -13.6, -8.4], "ωB97M-V": [-25.6, -17.1, -11.3], "spread": [8.3, 6.8, 5.7]}, "notes_on_the_results": {"doubts": ["Its saddle is very loose, or another motion's.", "The layer is crowded, in that its weakest molecule gains 0.3 eV less than a lone one in r²SCAN+rVV10. Any one molecule's loss can relieve that, so a fast loss may only thin the layer."]}}}}, "precursor_on_a_full_layer": {"TiN(100)": {"cell": "1.78 nm², with 300 atoms in the slab and its layer, 2×2 k-points and a cutoff of 540 eV", "not_searched": ["The clean face's reaction Ru(tmm)(CO)₃ → C₇H₅O₃Ru* + H*, by C–H scission, with the H going to the face's N wasn't searched here.", "The clean face's reaction Ru(tmm)(CO)₃ → RuC₇H₆O₃*, with new covalent bonds wasn't searched here."], "whole_molecule": {"held_by": "no bond or hydrogen bond, going by distances", "shortest_distances_Å": {"its O to an inhibitor's H": 2.59}, "height_of_its_Ru_above_the_undisturbed_layer's_highest_heavy_atom_Å": 3.7, "bader_charge_of_the_bound_molecule_e": -0.01, "binding_energy_eV": {"r²SCAN+rVV10": -0.43, "rev-vdW-DF2": -0.33, "optB88-vdW": -0.53, "spread": "0.20 eV (47%)"}, "vibrations": "estimated", "desorption": {"log10_rate_constant_per_second": {"r²SCAN+rVV10": ["at once", "at once", "at once"], "rev-vdW-DF2": ["at once", "at once", "at once"], "optB88-vdW": [12.6, "at once", "at once"]}}}}, "Si₃N₄": {"cell": "1.16 nm², with 160 atoms in the slab and its layer, 1×1 k-points and a cutoff of 540 eV", "not_searched": ["The clean face's reaction Ru(tmm)(CO)₃ → RuC₇H₆O₃(NH₂)*, with what it took from the face in brackets wasn't searched here."], "whole_molecule": {"held_by": "no bond or hydrogen bond, going by distances", "shortest_distances_Å": {"its C to an inhibitor's H": 2.68}, "height_of_its_Ru_above_the_undisturbed_layer's_highest_heavy_atom_Å": 2.3, "bader_charge_of_the_bound_molecule_e": -0.01, "binding_energy_eV": {"r²SCAN+rVV10": -0.49, "rev-vdW-DF2": -0.45, "optB88-vdW": -0.67, "HSE06-D3(BJ)": -0.54, "ωB97M-V": -0.57, "spread": "0.22 eV (45%)"}, "vibrations": "estimated", "desorption": {"log10_rate_constant_per_second": {"r²SCAN+rVV10": ["at once", "at once", "at once"], "rev-vdW-DF2": ["at once", "at once", "at once"], "optB88-vdW": [10.8, 12.1, 13.0], "HSE06-D3(BJ)": [12.5, "at once", "at once"], "ωB97M-V": [12.1, "at once", "at once"]}}}}}, "precursor_on_a_layer_with_one_molecule_missing": {"TiN(100)": {"cell": "1.78 nm², with 286 atoms in the slab and its layer, 2×2 k-points and a cutoff of 540 eV", "not_searched": ["The clean face's reaction Ru(tmm)(CO)₃ → C₇H₅O₃Ru* + H*, by C–H scission, with the H going to the face's N wasn't searched here.", "The clean face's reaction Ru(tmm)(CO)₃ → RuC₇H₆O₃*, with new covalent bonds wasn't searched here."], "whole_molecule": {"held_by": "no bond or hydrogen bond, going by distances", "shortest_distances_Å": {"its O to an inhibitor's H": 2.58}, "height_of_its_Ru_above_the_undisturbed_layer's_highest_heavy_atom_Å": 3.5, "bader_charge_of_the_bound_molecule_e": -0.01, "binding_energy_eV": {"r²SCAN+rVV10": -0.43, "rev-vdW-DF2": -0.33, "optB88-vdW": -0.52, "spread": "0.19 eV (44%)"}, "vibrations": "estimated", "desorption": {"log10_rate_constant_per_second": {"r²SCAN+rVV10": ["at once", "at once", "at once"], "rev-vdW-DF2": ["at once", "at once", "at once"], "optB88-vdW": [12.7, "at once", "at once"]}}}}, "Si₃N₄": {"cell": "1.16 nm², with 149 atoms in the slab and its layer, 1×1 k-points and a cutoff of 540 eV", "not_searched": ["The clean face's reaction Ru(tmm)(CO)₃ → RuC₇H₆O₃(NH₂)*, with what it took from the face in brackets wasn't searched here."], "whole_molecule": {"held_by": "no bond or hydrogen bond, going by distances", "shortest_distances_Å": {"its H to an inhibitor's C": 2.84}, "height_of_its_Ru_above_the_undisturbed_layer's_highest_heavy_atom_Å": 1.2, "bader_charge_of_the_bound_molecule_e": -0.03, "binding_energy_eV": {"r²SCAN+rVV10": -0.58, "rev-vdW-DF2": -0.48, "optB88-vdW": -0.75, "HSE06-D3(BJ)": -0.61, "ωB97M-V": -0.65, "spread": "0.27 eV (47%)"}, "vibrations": "estimated", "desorption": {"log10_rate_constant_per_second": {"r²SCAN+rVV10": [12.0, "at once", "at once"], "rev-vdW-DF2": ["at once", "at once", "at once"], "optB88-vdW": [9.9, 11.4, 12.4], "HSE06-D3(BJ)": [11.6, 12.8, "at once"], "ωB97M-V": [11.1, 12.4, "at once"]}}}, "fastest_reaction_by_r²SCAN+rVV10_at_250_C": {"equation": "[C₇H₅O₂]* + Ru(tmm)(CO)₃ → [C₇H₅O₂]Ru(tmm)(CO)₂* + CO, where the inhibitor's group is in square brackets", "doubts": ["Its by-product was started where a simple model of dispersion holds it well, so it may bind more strongly elsewhere on the surface."], "sort": "an attack at a lone pair of the inhibitor's O", "lengths_at_its_top_Å": {"Ru–C, parting": 2.74, "Ru–O, forming": 2.74}, "reaction_energy_with_the_by_product_in_the_gas_eV": {"r²SCAN+rVV10": 1.23, "rev-vdW-DF2": 1.36, "optB88-vdW": 1.01, "HSE06-D3(BJ)": 1.21, "ωB97M-V": 0.8, "spread": "0.56 eV (46%)"}, "desorption_barrier_of_the_by_product_eV": {"r²SCAN+rVV10": 0.12, "rev-vdW-DF2": 0.11, "optB88-vdW": 0.17, "HSE06-D3(BJ)": 0.13, "ωB97M-V": 0.13, "spread": "0.06 eV (50%)"}, "vibrations": "estimated", "log10_prefactor_per_second_at_250_C": 12.5}}}, "comparison": {"about": "These are calculated steps on ideal slabs, and no forecast of whether or where a film grows, even where the methods agree. A rule that we built on such steps called 22 of 50 published cases of selective deposition rightly (44%), where always saying “no selectivity” gets 25. What follows comes from the same states as the rates above. The precursor's uptake is how often an empty site gains it for at least a second. Where the bound molecule stays that long, every collision is assumed to count, less any that a calculated saddle before that state turns back. Otherwise it's the collisions times the chance of its likeliest reaction that leaves its central atom there. It has a range where a product can fall back or carry that atom off, or where the whole molecule, if it ignored its neighbours, would fill most sites but leaves within a second, as the further step that uses that state up takes a second or no time. Where r²SCAN+rVV10 has a by-product leave within that second, its calculated exit is the further step, and gives no range. By our own criterion the inhibitor stays where a lone molecule takes the layer's form within 100 s at 100 Pa, and then can't return to the gas within a second. A form that loses an H to a metal, or an acidic one to a bare metallic nitride's N or a metal's adsorbed O (whose hop to the metal is assumed), stays instead unless it's over 0.2 eV uphill in free energy, with that H adsorbed or gone as H₂ at 0.1 Pa, and always where we lack the H's energy. The layer is then taken to be complete, unless heat removes one of its molecules, or takes one over the top of a scission on a metal (other than a β hydrogen's), within a second, which may only thin it, and the precursor then has no rate. Nor has it where a form that wouldn't last crosses such a top, or loses one of two fragments other than H, sooner than it returns to the gas. Otherwise, where no form stays the surface is taken to be clean, though a few molecules may still break there, and where only another form does, whose layer wasn't calculated, the precursor has no rate. A layer is full by our own cut-off on what a further molecule gains, and a missing molecule's site is as it was before the inhibitor came. Further bonds, cross-links and reactions of a molecule's leftover ligands are left out, and only a few sorts of loss were searched. A form that has given off a by-product is assumed not to return, though on a hydroxylated oxide it might, by taking a neighbouring OH's proton.", "the_inhibitor's_fate": {"TiN(100)": {"note": "These leave out a possible way of decomposing, which wasn't searched.", "r²SCAN+rVV10": ["stays", "stays", "stays"], "rev-vdW-DF2": ["stays", "stays", "stays but may not fill its layer"], "optB88-vdW": ["stays", "stays", "stays"]}, "Si₃N₄": {"r²SCAN+rVV10": ["stays", "stays", "stays"], "rev-vdW-DF2": ["stays", "stays", "stays"], "optB88-vdW": ["stays", "stays", "stays"], "HSE06-D3(BJ)": ["stays", "stays", "stays"], "ωB97M-V": ["stays", "stays", "stays"]}}, "log10_of_the_precursor's_uptake_on_TiN(100)_over_that_on_Si₃N₄": {"without the inhibitor": {"r²SCAN+rVV10": ["9.8 to 14.6", "7.6 to 13.8", "4.3 to 12.1"], "rev-vdW-DF2": ["6.8 to 14.6", "3.6 to 12.0", "0.9 to 9.7"], "optB88-vdW": ["6.6 to 12.8", "3.6 to 11.2", "0.9 to 9.0"], "spread": [3.2, 4.0, 3.4]}}, "at_250_C": {"the inhibitor": "By r²SCAN+rVV10, on TiN(100) the inhibitor stays, and on Si₃N₄ it stays. On TiN(100) the layer may decompose far sooner than calculated, by a scission that wasn't searched. On TiN(100) no rate is given for the layer's loss by H₂. On Si₃N₄ no rate is given for the layer's loss by H₂.", "without the inhibitor": "By r²SCAN+rVV10, on TiN(100) the precursor is taken up by reacting (Ru(tmm)(CO)₃ → Ru(tmm)(CO)₂* + CO*), at about 10^3 s⁻¹, or at about 10^4 s⁻¹ if the product of another path (Ru(tmm)(CO)₃ → RuC₇H₆O₃*, with new covalent bonds), which can fall back, is used up at once. On Si₃N₄ the precursor is taken up by reacting (Ru(tmm)(CO)₃ → Ru(tmm)(CO)₂* + CO), at about 10^-10 s⁻¹, or at about 10^-5 s⁻¹ if the product of another path (N–H* + Ru(tmm)(CO)₃ → N–Ru(CO)₃(tmm·H)*), which can fall back, is used up at once. Its calculated uptake is at least tenfold faster on TiN(100) by all 3 methods."}}, "run_times": {"about": "Measured hours of all the calculations that this pair draws on, most of which other records share. A card is a GPU.", "programs": ["dft", "dft", "PET-MAD-S 1.6.0", "simple-dftd3 1.7"], "r²SCAN+rVV10": {"core_hours": 1532.76}, "rev-vdW-DF2": {"core_hours": 192.84}, "optB88-vdW": {"core_hours": 191.72}, "HSE06-D3(BJ)": {"core_hours": 77.58, "card_hours": 0.06}, "ωB97M-V": {"core_hours": 185.93, "card_hours": 0.11}, "searches, and other runs": {"core_hours": 770.91, "card_hours": 0.29}}}